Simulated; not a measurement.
{"formula": "MgMn2O4", "space_group": "I4_1/a", "property": "lattice thermal conductivity", "of": {"temperature_K": 600}, "method": {"name": "the phonons' Boltzmann equation with three-phonon, four-phonon and isotope scattering but none by spins, and wave-like tunnelling between branches, on forces from r²SCAN+U", "program": "The DFT code, phono3py 4.13 and FourPhonon 1.3, with our own scripts for the force constants", "known_error": "In our test of r²SCAN near 300 K on 44 crystals that are bonded in three dimensions, it lay typically 13% above single crystals' measured values and 50% above polycrystals', and one in ten was off by a factor of 2. None of those was a metal or a magnet, or held hydrogen."}, "notes": ["The crystal is taken as perfectly ordered, and any mixing of its elements on one kind of site, as in a solid solution, would usually lower the conductivity, and greatly if their masses differ widely.", "The conductivity is a mean over directions, for the perfect lattice as it is at 0 K, whether or not that survives to this temperature.", "The force constants were fitted to the forces in 100 randomly displaced supercells, with Born charges found by perturbation theory with PBEsol+U, on the crystal as relaxed in that, with a U of 3.9 eV on Mn.", "The forces are those of the antiferromagnetic state that was calculated, at 0 K. Heat that the spins carry is left out, and so is their scattering of phonons. That scattering would lower the lattice's part, above all where the spins are disordered. In our test at 300 K, MnF₂, MnO and MnTe, and NiO and Fe₂O₃ with a U, came out at 0.7 to 1.4 times their measured conductivities, but Cr₂O₃ at 3.4 times.", "The strongest bonds set the cubic forces' share, which says little of a loosely held atom.", "The carriers' medians are weighted by the heat that each mode carries, and that of the free path needn't be the product of the other two. These medians follow whichever modes still carry the heat, so more scattering can raise them.", "Branches are counted from the lowest at each wavevector.", "The phonons' mesh has 490 wavevectors, and a listed mode's share of the heat is that of all its equivalent wavevectors together. The modes nearest Γ also stand for the longer waves that the mesh misses, so their shares, and those of the lowest frequencies, depend on the mesh.", "Tunnelling between branches is in the conductivity, and is left out of the shares of the heat and of the medians.", "The heat capacity and the diffusivity too are the vibrations' alone.", "Wavevectors q are in the reciprocal axes of the conventional cell.", "The remaining notes are on the crystal's structure and ground state.", "In our tests on oxides, the gap in r²SCAN with a U missed measured ones by 0.5 eV on average, and was about as often too wide as too narrow.", "r²SCAN+U can choose the wrong magnetic order, or give one to a crystal that really has none."], "caution": "The crystal's structure or ground state is in some doubt; see the notes after the results.", "structure": {"origin_choice": 2, "cell": {"a": 6.098, "c": 8.138}, "sites": [["Mg", "4a", 0, 0.25, 0.125], ["Mn", "8d", 0, 0, 0.5], ["O", "16f", 0.0294, 0.0146, 0.7343]], "relaxed_in": "r²SCAN+U (U = 1.7 eV on Mn)", "starting_structure": "a calculated one from the Materials Project"}, "values": {"conductivity_W_per_m_K": 7.5, "conductivity_by_axis_W_per_m_K": {"a": 7.1, "b": 7.1, "c": 8.2}, "isotopically_pure_conductivity_W_per_m_K": 7.5, "conductivity_in_100_nm_grains_W_per_m_K": 5.4, "conductivity_by_axis_within_one_100_nm_grain_W_per_m_K": {"a": 5.1, "b": 5.1, "c": 6.0}, "frequency_below_which_heat_is_carried_in_100_nm_grains_cm-1": {"50%": 101, "90%": 296}, "percent_of_heat_by_the_lowest_three_branches_in_100_nm_grains": 77, "lattice_thermal_diffusivity_mm2_per_s": 2.1, "isochoric_heat_capacity_MJ_per_m3_K": 3.54, "heat_carriers": {"median_free_path_nm": 31, "median_speed_km_per_s": 4.0, "median_lifetime_ps": 6.5, "percent_of_heat_capacity_that_carries_half_the_heat": 0.77}, "frequency_below_which_heat_is_carried_cm-1": {"50%": 86, "90%": 224}, "percent_of_heat_by_frequency_cm-1": {"0 to 50": 23, "50 to 100": 37, "100 to 150": 23, "150 to 200": 4, "200 to 250": 3, "250 to 300": 2, "300 to 350": 2, "over 350": 5}, "percent_of_heat_by_branch": {"1": 24, "2": 40, "3": 20, "4": 2, "5": 1, "6": 1, "7 to 42": 12}, "modes_that_carry_the_most_heat": [{"branch": 2, "at": "q = (1/7, 0, 0)", "equivalent_wavevectors": 4, "frequency_cm-1": 35, "speed_km_per_s": 4.5, "lifetime_ps": 42, "percent_of_heat": 5.2}, {"branch": 3, "at": "q = (1/7, 0, 0)", "equivalent_wavevectors": 4, "frequency_cm-1": 58, "speed_km_per_s": 7.3, "lifetime_ps": 16, "percent_of_heat": 5.1}, {"branch": 3, "at": "q = (1/7, 0, 1/5)", "equivalent_wavevectors": 8, "frequency_cm-1": 88, "speed_km_per_s": 7.5, "lifetime_ps": 6.5, "percent_of_heat": 3.8}, {"branch": 1, "at": "q = (1/7, 1/7, 0)", "equivalent_wavevectors": 4, "frequency_cm-1": 46, "speed_km_per_s": 4.0, "lifetime_ps": 42, "percent_of_heat": 3.6}, {"branch": 2, "at": "q = (1/7, 1/7, 1/5)", "equivalent_wavevectors": 8, "frequency_cm-1": 59, "speed_km_per_s": 4.2, "lifetime_ps": 20, "percent_of_heat": 3.5}, {"branch": 1, "at": "q = (1/7, 0, 1/5)", "equivalent_wavevectors": 8, "frequency_cm-1": 38, "speed_km_per_s": 3.5, "lifetime_ps": 26, "percent_of_heat": 3.4}, {"branch": 1, "at": "q = (0, 0, 1/5)", "equivalent_wavevectors": 2, "frequency_cm-1": 37, "speed_km_per_s": 4.5, "lifetime_ps": 39, "percent_of_heat": 2.5}, {"branch": 2, "at": "q = (0, 0, 1/5)", "equivalent_wavevectors": 2, "frequency_cm-1": 37, "speed_km_per_s": 4.5, "lifetime_ps": 39, "percent_of_heat": 2.5}], "heat_capacity_weighted_anharmonic_linewidth_percent_of_frequency": 2.8, "cubic_forces_at_classical_thermal_displacements_percent_of_harmonic": 21, "four_phonon_percent_of_heat_carrying_phonons_scattering": 6, "tunnelling_percent_of_conductivity": 10}, "ground_state": {"method": "r²SCAN+U", "program": "dft", "energy_above_hull_meV_per_atom": 18, "magnetic_order": "antiferromagnetic"}, "notes_on_the_results": {"notes": ["The conductivity would be 6% higher without four-phonon scattering, and unchanged in the relaxation-time approximation.", "Our own correction for the longest sound waves, which phono3py's mesh samples poorly, gives 14% of the conductivity.", "The grains' walls are taken to scatter every phonon. The conductivity in grains includes 0.78 W/(m K) of tunnelling, which was calculated again with the walls' scattering added to the modes' widths. The values by axis within one grain include tunnelling.", "Tunnelling isn't calculated again for the mean values without four-phonon scattering and with one isotope of each element, but is held at 0.77 W/(m K).", "By the fitted force constants, the lowest optical mode at Γ is 150 cm⁻¹, moving the atoms mostly perpendicular to c, with 86% of its kinetic energy on Mn and 14% on O; and the lowest mode of the waves that double the cell, at q = (1/2, 0, 1/2), is 93 cm⁻¹, moving the atoms mostly perpendicular to c, with 64% of its kinetic energy on Mn and 30% on O. A mode can be low because its atoms are heavy, so these shares needn't show which atom is held most loosely.", "A separate calculation of its harmonic spectrum, by frozen waves, found no imaginary mode at its own wavevectors.", "The remaining notes are on the crystal's structure and ground state.", "The crystal lies 18 meV per atom above another structure of this formula, a measured one (COD 1528844) in space group I4_1/amd.", "In rougher runs, whose k-points may differ, another magnetic order lies only 0.8 meV per Mn below the one that is given, and has a gap in r²SCAN+U that is about 0.4 eV wider."]}, "run_times": {"this_property": ["Drawing of randomly displaced supercells: 1 s on 4 vCPUs (AMD EPYC).", "r²SCAN+U single point, 104 runs (spin-polarised): from 19 s (42 atoms, 12 k-points) to 1.7 min (70 atoms, 16 k-points) on 16 vCPUs (Intel Xeon), summing to 79 min.", "PBEsol+U single point, 4 runs (14 atoms, spin-polarised): from 10 s (45 k-points, light settings) to 18 s (4×4×4 k-mesh) on 4 vCPUs (Intel Xeon), summing to 56 s.", "PBEsol+U single point (14 atoms, 288 k-points, spin-polarised): 18 s on 16 vCPUs (Intel Xeon).", "PBEsol+U search for the lowest filling of the orbitals, 2 runs (14 atoms, 16 k-points, spin-polarised, light settings): 10 s each on 4 vCPUs (Intel Xeon).", "PBEsol+U relaxation (14 atoms, 4×4×4 k-mesh, spin-polarised, 6 steps): 13 s on 16 vCPUs (Intel Xeon).", "PBEsol+U single point with band energies, 4 runs (14 atoms, 288 k-points, spin-polarised): from 11 s (bands at 65 k-points) to 22 s (bands at 15 k-points) on 16 vCPUs (Intel Xeon), summing to 66 s.", "PBEsol+U DFPT permittivity and Born charges with their ground state (14 atoms, 144 k-points, further k-points of its own for the field's response, spin-polarised): 34 s on 16 vCPUs (Intel Xeon).", "phono3py and FourPhonon, phonon Boltzmann transport with three-phonon scattering and randomly sampled four-phonon processes, after a fit of force constants to given forces (14 atoms, 490 three-phonon q-points): 4.3 min on 16 vCPUs (Intel Xeon).", "Together these used 23 vCPU-hours."]}}